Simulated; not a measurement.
{"formula": "Ti4Cr2Zn3C3", "space_group": "C2/c", "property": "Bader charges", "method": {"name": "r²SCAN, with Bader's analysis of the density", "program": "our DFT code", "known_error": "In our tests on over 100 crystals, our DFT code's and VASP's mean charges of an element differed by 0.01 e in the median, and by about 0.3 e at most, in perchlorates, where our DFT code's match a calculation with all the electrons."}, "notes": ["A Bader charge is not an oxidation state: in a salt it's usually smaller, and in an alloy it also counts how the atoms share the space.", "Our own script averages the atoms' charges, and gives any maximum of the density on a bond between two like atoms of a non-metal or metalloid to those atoms.", "Electrons between the atoms, as in an electride, count as an atom's unless the density has a maximum there.", "The remaining notes are on the crystal's structure and ground state.", "r²SCAN puts the magnetic metals Cr, Fe and Co too low in energy beside many of their compounds, so one that has been made can seem unstable, most of all where that element is among its competing phases.", "r²SCAN can give a metal moments that are too large, or that the real one lacks, and can choose the wrong order."], "structure": {"cell": {"a": 8.967, "b": 5.179, "c": 13.448, "beta": 102.95}, "sites": [["Ti", "8f", 0.1142, 0.0794, 0.0913], ["Ti", "8f", 0.2171, 0.085, 0.4087], ["Cr", "8f", 0.06, 0.4148, 0.9251], ["Zn", "4e", 0, 0.8706, 0.25], ["Zn", "8f", 0.1437, 0.4392, 0.2485], ["C", "4c", 0.25, 0.25, 0], ["C", "8f", 0.0831, 0.2505, 0.5]], "relaxed_in": "r²SCAN", "starting_structure": "a calculated one from the Open Quantum Materials Database"}, "values": {"mean_charges_e": {"Ti": 1.51, "Cr": 0.86, "Zn": -0.72, "C": -1.87}, "mean_basin_volumes_Å3": {"Ti": 9.8, "Cr": 10.7, "Zn": 18.9, "C": 11.7}}, "ground_state": {"method": "r²SCAN", "program": "our DFT code", "energy_above_hull_meV_per_atom": 156, "magnetic_order": "antiferromagnetic"}, "run_times": {"this_property": ["Our DFT code, r²SCAN single point with Bader charges (24 atoms, 297 k-points, spin-polarised): 9.3 min on 16 vCPUs (Intel Xeon)."]}}